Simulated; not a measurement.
{"formula": "Na3CoF6", "space_group": "P2_1/c", "property": "magnetic ground state among collinear orders", "method": {"name": "r²SCAN+U (U = 2.3 eV on Co)", "program": "dft", "known_error": "On oxides and halides with a U in our tests, it told rightly whether a magnet has a net moment or is an antiferromagnet in 158 of 184, missed measured ordered moments by 0.3 μB on average, and gave an order to 10 of 11 that really have none. Its competing phases and elements may have used any of our builds. Put on one zero, their energies agreed within 0.13 meV per atom in nine of ten, but about one magnetic run in fifty ended in another state."}, "notes": ["The moments are spins alone, and a site's is that within a sphere whose radius is about 0.4 of its atom's shortest bond.", "A label such as F1 counts that element's sites, in the structure's order.", "In our tests on five chlorides and bromides, the gap in r²SCAN with a U was up to 1.5 eV too narrow. We have tested no fluoride, whose gap may be several eV too narrow."], "caution": "Some of these results are doubtful; see the notes after them.", "structure": {"cell": {"a": 5.453, "b": 5.706, "c": 9.482, "beta": 124.54}, "sites": [["Na", "2a", 0, 0, 0], ["Na", "4e", 0.2242, 0.0618, 0.7452], ["Co", "2d", 0.5, 0, 0.5], ["F", "4e", 0.1551, 0.1804, 0.4434], ["F", "4e", 0.2632, 0.7213, 0.4312], ["F", "4e", 0.397, 0.058, 0.2742]], "relaxed_in": "r²SCAN+U (U = 2.3 eV on Co)", "starting_structure": "a calculated one from the Materials Project"}, "values": {"magnetic_order": "antiferromagnetic", "kind_of_order_is_decided_in_this_method": false, "net_moment_μB_per_formula_unit": 0.0, "site_moments_μB": {"Co": [3.16, -3.16], "F1": [0.09, -0.09], "F2": [0.11, -0.11], "F3": [0.11, -0.11]}, "list_of_orders": [{"order": "the ground state's order (spins opposed in all of the Co–Co pairs at 5.45 Å and half at 5.53 Å)", "energy_meV_per_magnetic_atom": -0.3}, {"order": "spins opposed in none of the Co–Co pairs at 5.45 Å and half at 5.53 Å", "energy_meV_per_magnetic_atom": -0.3}, {"order": "spins opposed in all of the Co–Co pairs at 5.45 Å and none at 5.53 Å", "energy_meV_per_magnetic_atom": -0.2}, {"order": "spins opposed in none of the Co–Co pairs at 5.45 Å and all at 5.53 Å", "energy_meV_per_magnetic_atom": -0.1}, {"order": "parallel spins", "energy_meV_per_magnetic_atom": 0}]}, "ground_state": {"method": "r²SCAN+U", "program": "dft", "energy_above_hull_meV_per_atom": 0}, "notes_on_the_results": {"notes": ["By their coarse meshes of k-points, the list's energies can be several meV off.", "The lowest orders that were compared lie within 1 meV per magnetic atom of each other, so in this method the crystal would order only below about 10 K, if at all, unless other pairs of spins couple more strongly.", "The magnetic order is undecided, since the lowest states are too close to rank with confidence. One of them has a net moment of 4.0 μB per formula unit, and the values are for another. Spins are opposed in all of the Co–Co pairs at 5.45 Å and in half at 5.53 Å. The spins form alternating (1 1 −1) layers, 3.9 Å apart.", "This is the lowest state found from 12 collinear starts. The list's distances and energies, per Co, are from rougher runs with fewer k-points, on one structure close to the final one. With the two compared states relaxed and with the full k-points, this state lies 0.3 meV per Co below parallel spins. In the rougher runs, an opposed order at −0.2 meV per Co has a gap in r²SCAN+U that is 0.06 eV wider than parallel spins'. The list leaves out further states, from −0.1 up.", "The electrons with a U may settle in several states, and this is the lowest that a search found in this cell."]}}